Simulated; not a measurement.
{"formula": "Sc11Fe4In9", "space_group": "Cmmm", "property": "electric field gradients and quadrupole couplings", "method": {"name": "r²SCAN", "program": "dft", "known_error": "In our tests on 74 crystals, none a known magnet or with a U, 83 quadrupole couplings lay typically 10% from the measured ones, but small ones can be far off, and in four salts with nearly degenerate d orbitals Fe's Mössbauer splittings were mostly 1.6 to 3 times too large."}, "notes": ["The gradients are for atoms at rest. Vzz is the tensor's principal value of largest size. A coupling is the size of eQVzz/h, for the isotope's tabulated quadrupole moment Q (Stone, IAEA, INDC(NDS)-0833, 2021). A site's number counts its element's sites in the structure's order.", "Spin–orbit coupling is left out, which can move the gradients at and beside In. In our tests it moved some heavy elements' by next to nothing, and Bi's in Bi₂Se₃ by over half.", "The gradients are those of the magnetic state, whose order, uneven filling of the orbitals or slight distortion can give a site a gradient or an asymmetry that the structure's symmetry forbids. Where it makes a site's atoms differ, the largest is given. An NQR line leaves out the hyperfine field of that order, which would split it.", "The remaining notes are on the crystal's structure and ground state.", "r²SCAN puts the magnetic metals Cr, Fe and Co too low in energy beside many of their compounds, so one that has been made can seem unstable, most of all where that element is among its competing phases.", "r²SCAN can give a metal moments that are too large, or that the real one lacks, and can choose the wrong order."], "caution": "Some of these results are doubtful; see the notes after them.", "values": {"sites": {"Sc1": {"Vzz_1e21_V_per_m2": -1.16, "asymmetry": 0.45, "isotope": "45Sc", "quadrupole_coupling_size_MHz": 6.15, "highest_NQR_line_MHz": 1.29}, "Sc2": {"Vzz_1e21_V_per_m2": 3.71, "asymmetry": 0.21, "isotope": "45Sc", "quadrupole_coupling_size_MHz": 19.7, "highest_NQR_line_MHz": 4.21}, "Sc3": {"Vzz_1e21_V_per_m2": 0.38, "asymmetry": 0.44, "isotope": "45Sc", "quadrupole_coupling_size_MHz": 2.04, "highest_NQR_line_MHz": 0.429}, "Sc4": {"Vzz_1e21_V_per_m2": 3.81, "asymmetry": 0.22, "isotope": "45Sc", "quadrupole_coupling_size_MHz": 20.3, "highest_NQR_line_MHz": 4.32}, "Sc5": {"Vzz_1e21_V_per_m2": 1.63, "asymmetry": 0.27, "isotope": "45Sc", "quadrupole_coupling_size_MHz": 8.68, "highest_NQR_line_MHz": 1.85}, "Fe": {"Vzz_1e21_V_per_m2": -1.55, "asymmetry": 0.46}, "In1": {"Vzz_1e21_V_per_m2": 20.7, "asymmetry": 0.03, "Vzz_axis": "along c", "isotope": "115In", "quadrupole_coupling_size_MHz": 387, "highest_NQR_line_MHz": 64.4}, "In2": {"Vzz_1e21_V_per_m2": -8.97, "asymmetry": 0.42, "Vzz_axis": "towards a neighbouring Fe", "isotope": "115In", "quadrupole_coupling_size_MHz": 167, "highest_NQR_line_MHz": 27.5}, "In3": {"Vzz_1e21_V_per_m2": -9.88, "asymmetry": 0.38, "Vzz_axis": "towards a neighbouring Fe", "isotope": "115In", "quadrupole_coupling_size_MHz": 185, "highest_NQR_line_MHz": 30.4}}}, "structure": {"cell": {"a": 13.753, "b": 20.562, "c": 3.459}, "sites": [["Sc", "2a", 0, 0, 0], ["Sc", "4g", 0.3046, 0, 0], ["Sc", "4i", 0, 0.1596, 0], ["Sc", "4i", 0, 0.368, 0], ["Sc", "8p", 0.2489, 0.3331, 0], ["Fe", "8q", 0.144, 0.4031, 0.5], ["In", "2c", 0.5, 0, 0.5], ["In", "8q", 0.1091, 0.2607, 0.5], ["In", "8q", 0.1463, 0.0733, 0.5]], "relaxed_in": "r²SCAN", "starting_structure": "a guess, made by putting other elements into a known structure and scaling its cell"}, "ground_state": {"method": "r²SCAN", "program": "dft", "energy_above_hull_meV_per_atom": 56, "magnetic_order": "antiferromagnetic", "kind_of_order_is_decided_in_this_method": false}, "notes_on_the_results": {"notes": ["By Löwdin's projections, In1's p orbital along the axis of Vzz holds 0.71 electrons, and the two across it 1.03 each on average; In2's p orbital along the axis of Vzz holds 0.97 electrons, and the two across it 0.82 each on average; In3's p orbital along the axis of Vzz holds 0.98 electrons, and the two across it 0.82 each on average. These counts move charge from anions to cations, so they compare only between sites with like neighbours, and to about 0.03 electron. In our tests such counts followed large changes of a gradient, but not always those of about 10%.", "At Sc1, Sc2, Sc3, Sc4, Sc5 and Fe, a coarser mesh of k-points may change the gradient by up to a quarter, or by 0.04 × 10²¹ V/m² where it is small.", "The remaining notes are on the crystal's structure and ground state.", "The magnetic order is undecided, since the lowest states are too close to rank with confidence."]}, "run_times": {"this_property": ["r²SCAN single point with electric field gradients, 2 runs (48 atoms, spin-polarised): 5.8 min (48 k-points) and 15 min (108 k-points) on 16 vCPUs (Intel Xeon).", "r²SCAN single point (48 atoms, 96 k-points, spin-polarised): 13 min on 16 vCPUs (Intel Xeon).", "Together these used 8.8 vCPU-hours."]}}